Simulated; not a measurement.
{"step": "SiCl2* → SiCl* + Cl*", "face": "NiSi(111)", "about": "Part of a network of reactions for the thermal atomic layer deposition of NiSi on itself. The slab was cut from the crystal at rev-vdW-DF2's lattice (a = 5.156, b = 3.364, c = 5.600 Å), and is 8.2 Å thick, with its lowest 57% of atoms held and Ni and Si outermost. In rev-vdW-DF2 it had the lowest surface energy, by only 1 to 3%, of 39 endings of 9 low-index faces that aren't polar, each in its smallest cell, at chemical potentials midway between those of the film's equilibria with its two neighbouring solids. In rev-vdW-DF2's tests of this slab with Cl, CO and an adatom, a finer k-mesh than the energies' moved an energy of adsorption by up to 0.01 eV (0.8%), a wider cell (where the site was the same) by 0.009 eV (0.7%), and more held layers by 0.03 eV (2.3%), where the percentages are of those energies' mean size.", "method": "Plane-wave PAW DFT in our DFT code. rev-vdW-DF2 made the structures and vibrations, from starts that learned potentials proposed, and r²SCAN+rVV10, optB88-vdW and RPBE are single points on those structures. optB88-vdW is close kin to rev-vdW-DF2, so their agreement shows little, and RPBE has no dispersion, so it binds large fragments too weakly. A star marks what is adsorbed. Each fragment is alone in its cell on a clean face, where a film that grows is crowded and rough. Energies are electronic, with no zero-point energy unless they say so. The slab is Ni42Si48, with its lowest 51 atoms held, in a cell of 1.16 nm² by 25 Å, with a dipole correction. Its k-mesh is 2×2 shifted for structures and 3×3 shifted for energies, which are extrapolated from a Gaussian smearing of 0.2 eV. Each energy had a search for lower electronic states. rev-vdW-DF2's also tested for a magnet, and the other methods have spin only where it found one. Wavenumbers are with the slab held still, so by the reduced mass the stretch of a bond to one of its atoms is too low, by up to about half where that atom is much the lighter. Reactants and products are each at their lowest found, and apart, from runs that aren't among those timed here. Free molecules and solids were relaxed in rev-vdW-DF2 too, in cells and meshes of their own, and each method has one cutoff for them and the slab. Atoms count as bonded within 1.22 times the sum of their covalent radii plus 0.1 Å, and hollows of different stacking aren't told apart.", "search": "The learned potential PET-MAD began 18 scans and 40 guesses with the bonds half made, and refined the lowest, which it also tried at 24 other places. Another learned potential climbed from 32 copies of the lowest tops. DFT tried 3 of the lowest paths, and a lower one may exist. Moves between sites and conformers are taken to be faster than the step. One calculator jumped between all these structures, which is the likely cause of any warning on its trajectory's energy.", "known_errors": ["Against 15 barriers of small molecules on Ru, Rh, Ir and NiAl, derived from measurements (three are those of functionals that match molecular beams, one of them RPBE), the mean absolute error was 0.41 eV (46% of the mean size) in rev-vdW-DF2, 0.50 (55%) in r²SCAN+rVV10, 0.35 (39%) in optB88-vdW and 0.16 (18%) in RPBE. On average rev-vdW-DF2 put the 7 from the gas 0.56 eV (77%) too low, the 5 splittings on the surface 0.29 eV (31%) too low and the 3 recombinations 0.28 eV (22%) too high. In rev-vdW-DF2, 29 differences between them of over 0.2 eV (0.87 on average) were 58% off, and 86% had the right sign. So rev-vdW-DF2 missed our pass mark (0.2 eV and 25%, with differences under 50% off and 85% right in sign). RPBE met it. Trends between faces are barely tested. No measured case had a halogen, a precursor or a large ligand, or was on Mo or a silicide.", "A random 162 steps were searched again on PET-MAD alone, about three times as hard and from another seed. In rev-vdW-DF2 its top was over 0.1 eV lower (about 14% of a typical barrier) in 24, and that much higher in 11. Only 10 of the lower ones were converged saddles that lead to the products, and those were at most 0.5 eV lower.", "As a test of the program alone, VASP made r²SCAN+rVV10 single points on the same structures for 1099 steps of smaller fragments without spin. Its barriers differed from our DFT code's by a mean 0.004 eV (0.6% of their mean size), and by at most 0.03."], "outcome": "The top is a saddle that was converged on DFT's forces, with a negative curvature along its mode. DFT relaxations from its two sides gave the structures before and after it. Those could stop at 0.05 eV/Å, so either may be a shelf and no true minimum.", "top_above_the_reactants_eV": {"rev-vdW-DF2": 0.35, "r²SCAN+rVV10": 0.34, "optB88-vdW": 0.46, "RPBE": 0.54, "range": "0.20 eV, 47% of their mean size (0.12 eV without RPBE)"}, "top_above_the_free_molecule_eV": {"rev-vdW-DF2": -2.05, "r²SCAN+rVV10": -2.46, "optB88-vdW": -1.94, "RPBE": -1.25, "range": "1.21 eV, 63% of their mean size (0.52 eV without RPBE)", "signs": "agree"}, "reaction_energy_eV": {"rev-vdW-DF2": -0.84, "r²SCAN+rVV10": -1.06, "optB88-vdW": -0.74, "RPBE": -0.78, "range": "0.32 eV, 37% of their mean size (0.32 eV without RPBE)", "signs": "agree"}, "rates": {"about": "By transition-state theory, at kT/h over the highest in free energy of the top and the two sides, with no tunnelling, diffusion or count of equivalent paths. Where two fragments meet, a constant is per site, and is to be multiplied by both coverages. The adsorbate's atoms vibrate harmonically on a rigid slab, with imaginary modes and those under 50 cm⁻¹ raised to that, which understates the entropy of what is loosely bound.", "°C": [200, 300, 400], "forward": {"rev-vdW-DF2_zero_point_change_to_the_top_eV": -0.02, "rev-vdW-DF2_prefactor_over_the_top_at_300_°C_per_s": "1.4e+12", "log10_rate_constant_per_s": {"rev-vdW-DF2": [8.6, 9.2, 9.7], "r²SCAN+rVV10": [8.7, 9.3, 9.8], "optB88-vdW": [7.5, 8.3, 8.9], "RPBE": [6.6, 7.5, 8.2], "range": [2.1, 1.8, 1.6], "range_without_RPBE": [1.2, 1.0, 0.9]}}, "backward": {"rev-vdW-DF2_zero_point_change_to_the_top_eV": -0.01, "rev-vdW-DF2_prefactor_over_the_top_at_300_°C_per_s": "1.8e+12", "log10_rate_constant_per_s": {"rev-vdW-DF2": [-0.3, 1.9, 3.4], "r²SCAN+rVV10": [-2.5, 0.1, 1.9], "optB88-vdW": [-0.4, 1.8, 3.4], "RPBE": [-1.7, 0.7, 2.4], "range": [2.2, 1.8, 1.5], "range_without_RPBE": [2.2, 1.8, 1.5]}}, "from_the_gas": {"about": "Of an ideal gas that is trapped at every collision, and then either leaves or takes this step, on 15 sites a nm².", "collisions_per_site_and_s_at_10_Pa": [8100.0, 7400.0, 6800.0], "log10_chance_per_collision": {"rev-vdW-DF2": [0.0, 0.0, 0.0], "r²SCAN+rVV10": [0.0, 0.0, 0.0], "optB88-vdW": [0.0, 0.0, 0.0], "RPBE": [0.0, 0.0, 0.0], "range": [0.0, 0.0, 0.0], "range_without_RPBE": [0.0, 0.0, 0.0]}}}, "in_rev-vdW-DF2": {"apart": {"SiCl2*": "Si to 2 Si", "Cl*": "Cl to 1 Si", "SiCl*": "Si to 2 Ni and 3 Si"}, "along_the_path": {"before": {"eV_against_the_top_on_the_structures_mesh": -0.12, "parting_Cl1–Si2_Å": 2.13, "bonded": "Si to 1 Ni and 3 Si"}, "top": {"eV_against_the_top_on_the_structures_mesh": 0.0, "parting_Cl1–Si2_Å": 2.42, "bonded": "Cl to 1 Si; Si to 1 Ni and 3 Si"}, "after": {"eV_against_the_top_on_the_structures_mesh": -0.85, "parting_Cl1–Si2_Å": 4.09, "bonded": "Cl to 1 Si; Si to 1 Ni and 3 Si"}}, "at_the_top": {"bonds_to_the_slab_Å": {"Cl1–Si(s)": [2.41], "Si2–Ni(s)": [2.33], "Si2–Si(s)": [2.35, 2.53, 2.62]}, "own_bonds_Å": {"Cl1–Si2": 2.42, "Si2–Cl3": 2.08}, "bader_charge_e": -0.38, "bader_charges_e": {"Cl1": -0.64, "Si2": 0.98, "Cl3": -0.72}, "work_function_eV": {"clean": 4.92, "with_it": 5.12}, "d_band_centre_of_the_bonded_atoms_when_clean_eV": -1.9, "largest_move_of_a_slab_atom_Å": 0.73, "wavenumbers_cm-1": "29i 69 100 103 148 185 254 308 517", "structure_Å": "Cl1 0.00 0.00 1.98; Si2 -0.88 -2.01 0.96; Cl3 -1.21 -3.07 2.72; Si(s) -0.49 0.22 -0.36; Si(s) -2.01 -3.59 -0.66; Ni(s) -2.59 -1.18 -0.39; Si(s) 1.08 -2.50 -0.24"}}, "notes": ["No barrier was sought between the gas and its adsorbed state."], "run_times": ["a search for a fragment's poses with the learned potential PET-MAD (93 atoms): 451 s on 16 vCPUs (AMD EPYC).", "a search for a step's saddles with the learned potential PET-MAD (93 atoms): 467 s on 16 vCPUs (AMD EPYC).", "rev-vdW-DF2 search for a saddle and its ends in our DFT code, with the learned potential PET-MAD choosing the steps (93 atoms): 961 s on 16 vCPUs (AMD EPYC).", "rev-vdW-DF2 relaxation of a slab in our DFT code (90 atoms): 40 s on 16 vCPUs (AMD EPYC).", "rev-vdW-DF2 single point on a slab in our DFT code, with a search for lower electronic states, 3 runs (90 to 93 atoms): 27 to 371 s each on 16 vCPUs (AMD EPYC).", "r²SCAN+rVV10 single point on a slab in our DFT code, with a search for lower electronic states, 2 runs (90 to 93 atoms): 126 to 168 s each on 16 vCPUs (AMD EPYC).", "optB88-vdW single point on a slab in our DFT code, with a search for lower electronic states, 2 runs (90 to 93 atoms): 44 to 50 s each on 16 vCPUs (AMD EPYC).", "RPBE single point on a slab in our DFT code, with a search for lower electronic states, 2 runs (90 to 93 atoms): 29 to 53 s each on 16 vCPUs (AMD EPYC).", "searches for saddles and their ends with a learned potential, and not DFT (93 atoms): 14 s on one shared H100.", "rev-vdW-DF2 force constants of an adsorbate by finite differences in our DFT code (93 atoms): 298 s on 16 vCPUs (AMD EPYC)."]}